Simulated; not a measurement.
{"material": "Ge/In₀.₅Al₀.₅As₀.₁₂₅P₀.₈₇₅ on Ge(110)", "family": "junctions between semiconductors of different families", "design": {"substrate": "Ge", "face": "110", "first": "Ge", "second": "In0.5Al0.5As0.125P0.875"}, "junction": "Ge/In₀.₅Al₀.₅As₀.₁₂₅P₀.₈₇₅ on Ge(110)", "substrate": "Ge", "face": "110", "method": "VASP 6.6.1. Each layer is strained to the substrate's lattice and relaxed in r²SCAN+rVV10. Its band edges are HSE06's, plus the shift that spin–orbit coupling gives the valence edge in r²SCAN. A superlattice of the two, relaxed in r²SCAN, lines them up. An alloy's conduction edge is the centre of its lowest unfolded valley. In the second layer, high levels have a lower weight in that centre, which falls to nothing between 1.2 and 1.6 eV above the mean energy of the lower half of the valley's weight. In the second layer, the small cell gives only each valley's mean over its equivalent points, which is split as the same strain splits it in the parent crystals, by their HSE06 runs. A parent with no gap, or with no run under this sign of strain, takes a similar crystal's splitting. An alloy's valence edge comes from the centre of its cell's three top levels, split again by the standard three-band formula, with its parents' calculated splitting under this strain and the cell's own strength of spin–orbit coupling.", "check_against_measurements": {"summary": "Against 14 measured junctions between families, the barrier for holes missed by 0.38 eV on average and by up to 0.75. Ten have germanium or its tin alloy as one side, six of them from one laboratory, and all ten steps came out too large in size. Only two join a III–V to a II–VI, and both came out about 0.2 eV too small. The other two, with silicon and copper chloride, came out 0.6 eV too small, and silicon-rich layers were left out of these rules after that was seen. Ten were measured on (001), where the offset depends on the interface's make-up, and all were calculated on (110). Barriers for electrons missed by 0.34 on average, their changes were no better than predicting none, and the gaps weren't scored.", "properties": {"barrier for holes": {"bar": "missed, with values 0.38 eV off on average against a bar of 0.34, though its error in a change is 0.17 where predicting no change has 0.49", "least_change_taken_as_resolved": "0.65 eV"}}, "failed": {"barrier for electrons": "an error in a change of 0.34 eV, against a bar of 0.17 and 0.33 for predicting no change"}}, "limits": "The atoms are at rest and the interfaces abrupt. Each layer is taken as coherent and uniform, whether or not it could be grown so. This method's gaps are mostly too small, by up to about 0.3 eV in cubic III–V compounds, 0.5 in cubic II–VI ones and 0.9 in ZnO, so it can close a narrow gap that is really open. Real interfaces between families mix and dope each other, which is left out. Against the centre of the top levels in cells of 256 atoms, in r²SCAN without spin–orbit coupling, an alloy's valence edge was mostly within 0.04 eV, but up to 0.12 too low in alloys of very unlike anions, whose highest, partly localised level lay up to 0.18 above it. The small cell also mixes the valleys, so the conduction edge can lie 0.3 eV or more above the cell's lowest level, and is then uncertain by about 0.1. The check against measurements was made without the lower weight of high levels or the parents' splitting of the valleys, so it doesn't test those steps.", "definition": "A barrier is the step in energy that a carrier meets in passing from the first layer into the second, as the mean of the superlattice's two interfaces. For electrons it is the second layer's conduction edge less the first's, and for holes the first layer's valence edge less the second's.", "barriers_eV": {"HSE06": {"electrons": 0.22, "holes": 1.124}, "HSE06 with spin–orbit coupling": {"electrons": 0.22, "holes": 1.189}}, "alignment_as_calculated": "of type I, with both carriers in the first layer, though its smaller barrier is near enough to zero for the method's error to change the type", "first_layer": {"material": "Ge", "cell": "four atoms", "unstrained_a_by_Vegards_law_A": 5.65, "mean_strain_in_plane_percent": 0.0, "strain_along_growth_axis_percent": -0.0, "mean_tensile_stress_in_plane_GPa": -0.1, "mean_bond_lengths_A": {"Ge–Ge": 2.447}, "band_gap_eV": {"HSE06": 0.812, "HSE06 with spin–orbit coupling": 0.716}, "HSE06_valleys_above_conduction_edge_eV": {"L": [-0.0, -0.0, 0.0, 0.0], "Γ": [0.09], "Δ": [0.24, 0.24, 0.24], "X": [0.44, 0.44, 0.44]}, "r2SCAN_splitting_of_top_two_valence_bands_eV": 0.0, "structure_before_relaxing": {"cell_A": [[3.995, 0.0, 0.0], [0.0, 5.65, 0.0], [0.0, 0.0, 3.995]], "symbols": ["Ge", "Ge", "Ge", "Ge"], "positions_A": [[0.0, 0.0, 0.999], [0.0, 1.412, 2.996], [1.998, 2.825, 2.996], [1.998, 4.238, 0.999]]}, "structure_after_relaxing": {"cell_A": [[3.995, 0.0, 0.0], [0.0, 5.65, 0.0], [0.0, 0.0, 3.995]], "symbols": ["Ge", "Ge", "Ge", "Ge"], "positions_A": [[0.0, 0.0, 0.999], [0.0, 1.412, 2.996], [1.998, 2.825, 2.996], [1.998, 4.238, 0.999]]}}, "second_layer": {"material": "In0.5Al0.5As0.125P0.875", "cell": "one special quasirandom structure of 32 atoms", "unstrained_a_by_Vegards_law_A": 5.699, "mean_strain_in_plane_percent": -0.86, "strain_along_growth_axis_percent": 0.4, "mean_tensile_stress_in_plane_GPa": -1.1, "mean_bond_lengths_A": {"Al–As": 2.437, "Al–P": 2.373, "In–As": 2.591, "In–P": 2.531}, "band_gap_eV": {"HSE06": 2.156, "HSE06 with spin–orbit coupling": 2.126}, "HSE06_valleys_above_conduction_edge_eV": {"X": [0.06, 0.06, 0.0], "Δ": [0.17, 0.17, 0.11], "Γ": [0.32], "L": [0.6, 0.6, 0.46, 0.46]}, "splitting_of_top_two_valence_bands_from_its_parents_under_this_strain_eV": 0.053, "small_cells_own_highest_level_above_the_valence_edge_eV": 0.046, "structure_before_relaxing": {"cell_A": [[7.99, 0.0, 0.0], [0.0, 11.3, 0.0], [0.0, 0.0, 8.101]], "symbols": ["In", "As", "In", "P", "Al", "P", "In", "P", "Al", "P", "Al", "P", "Al", "P", "In", "P", "In", "P", "Al", "P", "In", "P", "In", "P", "In", "P", "Al", "As", "Al", "P", "Al", "P"], "positions_A": [[0.0, 0.0, 1.013], [0.0, 1.412, 3.038], [1.998, 2.825, 3.038], [1.998, 4.238, 1.013], [0.0, 0.0, 5.063], [0.0, 1.412, 7.089], [1.998, 2.825, 7.089], [1.998, 4.238, 5.063], [0.0, 5.65, 1.013], [0.0, 7.062, 3.038], [1.998, 8.475, 3.038], [1.998, 9.888, 1.013], [0.0, 5.65, 5.063], [0.0, 7.062, 7.089], [1.998, 8.475, 7.089], [1.998, 9.888, 5.063], [3.995, 0.0, 1.013], [3.995, 1.412, 3.038], [5.993, 2.825, 3.038], [5.993, 4.238, 1.013], [3.995, 0.0, 5.063], [3.995, 1.412, 7.089], [5.993, 2.825, 7.089], [5.993, 4.238, 5.063], [3.995, 5.65, 1.013], [3.995, 7.062, 3.038], [5.993, 8.475, 3.038], [5.993, 9.888, 1.013], [3.995, 5.65, 5.063], [3.995, 7.062, 7.089], [5.993, 8.475, 7.089], [5.993, 9.888, 5.063]]}, "structure_after_relaxing": {"cell_A": [[7.99, 0.0, 0.0], [0.0, 11.3, 0.0], [0.0, 0.0, 8.092]], "symbols": ["In", "As", "In", "P", "Al", "P", "In", "P", "Al", "P", "Al", "P", "Al", "P", "In", "P", "In", "P", "Al", "P", "In", "P", "In", "P", "In", "P", "Al", "As", "Al", "P", "Al", "P"], "positions_A": [[0.003, -0.047, 1.008], [-0.108, 1.415, 3.156], [1.997, 2.932, 3.069], [1.895, 4.366, 0.999], [-0.023, -0.089, 5.067], [0.005, 1.303, 6.963], [1.96, 2.896, 7.036], [1.999, 4.474, 5.063], [-0.034, 5.702, 1.043], [0.005, 7.045, 3.044], [1.965, 8.429, 3.071], [2.009, 9.748, 1.119], [-0.027, 5.699, 5.027], [-0.104, 6.933, 7.073], [1.967, 8.417, 7.047], [1.904, 9.864, 4.951], [3.996, -0.01, 1.049], [4.096, 1.535, 3.045], [5.985, 2.924, 3.062], [6.098, 4.25, 1.109], [4.032, -0.046, 5.024], [3.988, 1.419, 7.074], [6.027, 2.887, 7.043], [5.987, 4.36, 4.95], [4.031, 5.726, 1.042], [3.988, 7.157, 3.158], [6.025, 8.391, 3.111], [5.983, 9.634, 1.006], [4.019, 5.709, 5.03], [4.095, 7.044, 6.962], [6.021, 8.376, 7.003], [6.099, 9.758, 5.063]]}}, "superlattice_before_relaxing": {"cell_A": [[7.99, 0.0, 0.0], [0.0, 11.3, 0.0], [0.0, 0.0, 32.164]], "symbols": ["Ge", "Ge", "Ge", "Ge", "Ge", "Ge", "Ge", "Ge", "Ge", "Ge", "Ge", "Ge", "Ge", "Ge", "Ge", "Ge", "Ge", "Ge", "Ge", "Ge", "Ge", "Ge", "Ge", "Ge", "Ge", "Ge", "Ge", "Ge", "Ge", "Ge", "Ge", "Ge", "Ge", "Ge", "Ge", "Ge", "Ge", "Ge", "Ge", "Ge", "Ge", "Ge", "Ge", "Ge", "Ge", "Ge", "Ge", "Ge", "Ge", "Ge", "Ge", "Ge", "Ge", "Ge", "Ge", "Ge", "Ge", "Ge", "Ge", "Ge", "Ge", "Ge", "Ge", "Ge", "In", "As", "In", "P", "Al", "P", "In", "P", "Al", "P", "Al", "P", "Al", "P", "In", "P", "In", "P", "Al", "P", "In", "P", "In", "P", "In", "P", "Al", "As", "Al", "P", "Al", "P", "In", "As", "In", "P", "Al", "P", "In", "P", "Al", "P", "Al", "P", "Al", "P", "In", "P", "In", "P", "Al", "P", "In", "P", "In", "P", "In", "P", "Al", "As", "Al", "P", "Al", "P"], "positions_A": [[7.99, 0.0, 0.999], [7.99, 1.412, 2.996], [1.998, 2.825, 2.996], [1.998, 4.238, 0.999], [7.99, 0.0, 4.994], [7.99, 1.412, 6.992], [1.998, 2.825, 6.992], [1.998, 4.238, 4.994], [7.99, 0.0, 8.989], [7.99, 1.412, 10.987], [1.998, 2.825, 10.987], [1.998, 4.238, 8.989], [7.99, 0.0, 12.984], [7.99, 1.412, 14.982], [1.998, 2.825, 14.982], [1.998, 4.238, 12.984], [7.99, 5.65, 0.999], [7.99, 7.062, 2.996], [1.998, 8.475, 2.996], [1.998, 9.888, 0.999], [7.99, 5.65, 4.994], [7.99, 7.062, 6.992], [1.998, 8.475, 6.992], [1.998, 9.888, 4.994], [7.99, 5.65, 8.989], [7.99, 7.062, 10.987], [1.998, 8.475, 10.987], [1.998, 9.888, 8.989], [7.99, 5.65, 12.984], [7.99, 7.062, 14.982], [1.998, 8.475, 14.982], [1.998, 9.888, 12.984], [3.995, 0.0, 0.999], [3.995, 1.412, 2.996], [5.993, 2.825, 2.996], [5.993, 4.238, 0.999], [3.995, 0.0, 4.994], [3.995, 1.412, 6.992], [5.993, 2.825, 6.992], [5.993, 4.238, 4.994], [3.995, 0.0, 8.989], [3.995, 1.412, 10.987], [5.993, 2.825, 10.987], [5.993, 4.238, 8.989], [3.995, 0.0, 12.984], [3.995, 1.412, 14.982], [5.993, 2.825, 14.982], [5.993, 4.238, 12.984], [3.995, 5.65, 0.999], [3.995, 7.062, 2.996], [5.993, 8.475, 2.996], [5.993, 9.888, 0.999], [3.995, 5.65, 4.994], [3.995, 7.062, 6.992], [5.993, 8.475, 6.992], [5.993, 9.888, 4.994], [3.995, 5.65, 8.989], [3.995, 7.062, 10.987], [5.993, 8.475, 10.987], [5.993, 9.888, 8.989], [3.995, 5.65, 12.984], [3.995, 7.062, 14.982], [5.993, 8.475, 14.982], [5.993, 9.888, 12.984], [0.003, 11.253, 16.989], [7.883, 1.415, 19.137], [1.997, 2.932, 19.05], [1.895, 4.366, 16.979], [7.967, 11.211, 21.048], [0.005, 1.303, 22.944], [1.96, 2.896, 23.017], [1.999, 4.474, 21.044], [7.956, 5.702, 17.023], [0.005, 7.045, 19.024], [1.965, 8.429, 19.052], [2.009, 9.748, 17.1], [7.963, 5.699, 21.007], [7.886, 6.933, 23.054], [1.967, 8.417, 23.028], [1.904, 9.864, 20.932], [3.996, 11.29, 17.03], [4.096, 1.535, 19.025], [5.985, 2.924, 19.043], [6.098, 4.25, 17.089], [4.032, 11.254, 21.005], [3.988, 1.419, 23.055], [6.027, 2.887, 23.023], [5.987, 4.36, 20.931], [4.031, 5.726, 17.023], [3.988, 7.157, 19.139], [6.025, 8.391, 19.092], [5.983, 9.634, 16.987], [4.019, 5.709, 21.011], [4.095, 7.044, 22.943], [6.021, 8.376, 22.983], [6.099, 9.758, 21.043], [0.003, 11.253, 25.081], [7.883, 1.415, 27.229], [1.997, 2.932, 27.142], [1.895, 4.366, 25.071], [7.967, 11.211, 29.139], [0.005, 1.303, 31.036], [1.96, 2.896, 31.108], [1.999, 4.474, 29.136], [7.956, 5.702, 25.115], [0.005, 7.045, 27.116], [1.965, 8.429, 27.143], [2.009, 9.748, 25.191], [7.963, 5.699, 29.099], [7.886, 6.933, 31.146], [1.967, 8.417, 31.119], [1.904, 9.864, 29.024], [3.996, 11.29, 25.122], [4.096, 1.535, 27.117], [5.985, 2.924, 27.134], [6.098, 4.25, 25.181], [4.032, 11.254, 29.096], [3.988, 1.419, 31.146], [6.027, 2.887, 31.115], [5.987, 4.36, 29.023], [4.031, 5.726, 25.114], [3.988, 7.157, 27.231], [6.025, 8.391, 27.184], [5.983, 9.634, 25.078], [4.019, 5.709, 29.103], [4.095, 7.044, 31.035], [6.021, 8.376, 31.075], [6.099, 9.758, 29.135]]}, "superlattice_after_relaxing": {"cell_A": [[7.99, 0.0, 0.0], [0.0, 11.3, 0.0], [0.0, 0.0, 32.164]], "symbols": ["Ge", "Ge", "Ge", "Ge", "Ge", "Ge", "Ge", "Ge", "Ge", "Ge", "Ge", "Ge", "Ge", "Ge", "Ge", "Ge", "Ge", "Ge", "Ge", "Ge", "Ge", "Ge", "Ge", "Ge", "Ge", "Ge", "Ge", "Ge", "Ge", "Ge", "Ge", "Ge", "Ge", "Ge", "Ge", "Ge", "Ge", "Ge", "Ge", "Ge", "Ge", "Ge", "Ge", "Ge", "Ge", "Ge", "Ge", "Ge", "Ge", "Ge", "Ge", "Ge", "Ge", "Ge", "Ge", "Ge", "Ge", "Ge", "Ge", "Ge", "Ge", "Ge", "Ge", "Ge", "In", "As", "In", "P", "Al", "P", "In", "P", "Al", "P", "Al", "P", "Al", "P", "In", "P", "In", "P", "Al", "P", "In", "P", "In", "P", "In", "P", "Al", "As", "Al", "P", "Al", "P", "In", "As", "In", "P", "Al", "P", "In", "P", "Al", "P", "Al", "P", "Al", "P", "In", "P", "In", "P", "Al", "P", "In", "P", "In", "P", "In", "P", "Al", "As", "Al", "P", "Al", "P"], "positions_A": [[7.966, 0.044, 0.984], [7.985, 1.551, 2.937], [1.998, 2.965, 3.003], [1.989, 4.359, 1.012], [7.992, 0.141, 4.951], [7.99, 1.552, 6.958], [1.995, 2.967, 7.004], [1.997, 4.363, 5.003], [7.988, 0.134, 8.952], [7.989, 1.546, 10.944], [1.998, 2.952, 10.983], [1.997, 4.382, 8.997], [7.993, 0.158, 12.947], [8.0, 1.52, 14.959], [1.98, 2.957, 14.945], [1.99, 4.387, 12.963], [7.974, 5.75, 0.995], [7.985, 7.223, 2.963], [2.001, 8.619, 3.018], [1.999, 9.979, 1.005], [7.993, 5.783, 4.958], [7.99, 7.195, 6.967], [1.997, 8.611, 7.007], [1.999, 10.026, 5.013], [7.988, 5.797, 8.983], [7.987, 7.213, 10.984], [1.999, 8.622, 11.026], [1.997, 10.023, 9.01], [7.993, 5.798, 12.976], [7.984, 7.067, 15.058], [1.973, 8.518, 14.997], [1.989, 10.034, 13.045], [4.022, 0.046, 1.011], [4.002, 1.548, 2.96], [5.993, 2.964, 3.022], [6.003, 4.326, 1.013], [3.993, 0.144, 4.972], [3.995, 1.556, 6.974], [5.994, 2.968, 7.013], [5.993, 4.373, 5.013], [3.996, 0.134, 8.964], [3.995, 1.537, 10.964], [5.99, 2.955, 11.016], [5.992, 4.379, 9.016], [3.991, 0.155, 12.98], [3.983, 1.554, 14.977], [6.008, 2.933, 15.004], [5.998, 4.386, 13.015], [4.013, 5.738, 0.985], [4.0, 7.209, 2.956], [5.989, 8.628, 2.985], [5.994, 9.89, 0.897], [3.993, 5.78, 4.953], [3.994, 7.198, 6.953], [5.993, 8.611, 6.98], [5.991, 10.032, 4.985], [3.996, 5.796, 8.959], [3.996, 7.208, 10.955], [5.99, 8.628, 11.003], [5.992, 10.021, 8.985], [3.99, 5.781, 12.931], [3.994, 7.155, 14.926], [6.013, 8.495, 14.922], [6.0, 10.046, 13.015], [0.032, 11.217, 17.0], [7.88, 1.292, 19.202], [1.994, 2.789, 19.04], [1.913, 4.213, 16.934], [7.969, 11.072, 21.086], [0.008, 1.161, 22.982], [1.963, 2.758, 23.008], [2.0, 4.34, 21.034], [7.969, 5.577, 17.058], [0.01, 6.896, 19.063], [1.968, 8.284, 19.029], [2.007, 9.638, 17.07], [7.966, 5.563, 21.038], [7.888, 6.801, 23.071], [1.969, 8.286, 23.009], [1.904, 9.729, 20.906], [3.966, 11.247, 17.008], [4.091, 1.404, 19.069], [5.979, 2.785, 19.033], [6.08, 4.124, 17.057], [4.034, 11.113, 21.031], [3.989, 1.28, 23.076], [6.027, 2.746, 23.006], [5.987, 4.232, 20.918], [4.022, 5.644, 17.027], [3.986, 7.017, 19.178], [6.025, 8.241, 19.112], [5.985, 9.625, 17.083], [4.018, 5.576, 21.041], [4.094, 6.906, 22.973], [6.021, 8.239, 22.994], [6.102, 9.616, 21.056], [0.004, 11.126, 25.128], [7.878, 1.294, 27.28], [1.995, 2.806, 27.144], [1.897, 4.225, 25.065], [7.966, 11.053, 29.169], [-0.003, 1.162, 31.077], [1.969, 2.763, 31.141], [2.002, 4.335, 29.15], [7.959, 5.559, 25.117], [0.009, 6.901, 27.11], [1.967, 8.286, 27.108], [2.011, 9.615, 25.169], [7.966, 5.564, 29.096], [7.897, 6.906, 31.091], [1.987, 8.388, 31.112], [1.906, 9.732, 28.958], [3.999, 11.16, 25.15], [4.095, 1.411, 27.147], [5.982, 2.801, 27.121], [6.101, 4.109, 25.162], [4.031, 11.103, 29.106], [3.998, 1.257, 31.175], [6.019, 2.776, 31.092], [5.984, 4.237, 28.995], [4.033, 5.584, 25.141], [3.986, 7.016, 27.261], [6.025, 8.24, 27.166], [5.985, 9.504, 25.081], [4.018, 5.58, 29.147], [4.089, 6.934, 31.11], [6.007, 8.34, 31.102], [6.093, 9.61, 29.097]]}, "run_times": ["r²SCAN+rVV10 relaxation of a strained layer in VASP, 2 runs (4 to 32 atoms): 65 to 1,364 s each on 16 vCPUs (Intel Xeon).", "r²SCAN and HSE06 levels of a strained layer in VASP, 2 runs (4 to 32 atoms): 246 to 1,155 s each on 16 vCPUs (Intel Xeon).", "r²SCAN levels of a strained layer, without and with spin–orbit coupling, in VASP, 2 runs (4 to 32 atoms): 62 to 459 s each on 16 vCPUs (Intel Xeon).", "r²SCAN relaxation of the superlattice in VASP (128 atoms): 1,381 s on 60 vCPUs (AMD EPYC)."]}